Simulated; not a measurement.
{"formula": "CsBaPaS4", "space_group": "I4mm", "property": "band gap", "method": {"name": "HSE06, without phonons or spin–orbit coupling, but for the values that name the coupling", "program": "dft", "known_error": "In our three tests on gaps that end in an empty f level, HSE06 without spin–orbit coupling lay 0 to 1.1 eV above the measured optical gap."}, "notes": ["The change that spin–orbit coupling makes to the gap is from HSE06 made self-consistent with it.", "Coordinates of k are in the reciprocal axes of the conventional cell.", "The remaining notes are on the crystal's structure and ground state.", "Few compounds of Pa have been made, so a missing competing phase is likelier than usual."], "structure": {"cell": {"a": 5.251, "c": 16.249}, "sites": [["Cs", "2a", 0, 0, 0], ["Ba", "2a", 0, 0, 0.2854], ["Pa", "2a", 0, 0, 0.6406], ["S", "2a", 0, 0, 0.4828], ["S", "2a", 0, 0, 0.7995], ["S", "4b", 0, 0.5, 0.1535]], "relaxed_in": "r²SCAN+rVV10", "starting_structure": "a calculated one from the Alexandria database"}, "values": {"band_gap_eV": 2.15, "gap_type": "indirect", "valence_top_at": "zone-boundary point k = (0.5, 0.5, 0)", "conduction_bottom_at": "Γ", "least_direct_gap_eV": 2.59, "least_direct_gap_at": "zone-boundary point k = (0.5, 0.5, 0)", "band_gap_with_spin_orbit_eV": 2.12, "least_direct_gap_with_spin_orbit_eV": 2.39}, "ground_state": {"method": "r²SCAN+rVV10", "program": "dft", "energy_above_hull_meV_per_atom": 32, "band_gap_eV": 1.76, "band_gap_with_spin_orbit_eV": 1.53, "magnetic_order": "none"}, "run_times": {"this_property": ["HSE06 single point with band energies, 2 runs (7 atoms): 30 s (25 k-points, bands at 1 k-point) and 61 s (75 k-points, bands at 5 k-points) on 16 vCPUs (Intel Xeon).", "HSE06+SOC single point with band energies (7 atoms, 25 k-points, bands at 1 k-point): 53 s on 16 vCPUs (AMD EPYC).", "Together these used 38 vCPU-minutes."]}}